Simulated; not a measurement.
{"formula": "Co3Si", "space_group": "I4/mcm", "property": "orbital make-up of the electronic states", "method": {"name": "r²SCAN, with Löwdin's projections of the states", "program": "our DFT code", "known_error": "In our tests on 61 crystals, our DFT code and VASP agreed within 0.05 eV on a centre and 1 point on a share nine times in ten, but another choice of orbitals often changes a share by 10 to 60% of itself, and typically moves a centre by 0.1 eV, or by 0.3 for an early metal's d and 0.7 for a metal's p."}, "notes": ["Our DFT code projects the states on free atoms' orbitals, made orthogonal by Löwdin's method, and our own script averages over energy, so counts and shares are approximate.", "A shell's centre is the mean energy of the middle 80% of its filled states, over all its element's atoms, and its marks are the means around their 10% and 90% points. Its count includes its share of the bonds, so a formally empty shell has one too.", "Energies are from the Fermi level, and states are counted down to −12 eV, or −17 for Si 3p. A shell may have gaps between its marks, so its centre is a mean and needn't be a level. Weight in a distant band can pull a mark far out, and the centre too.", "Densities of states are of both spins, and are converged to about 5%, except beside narrow peaks and in dips. Those at the Fermi level are averaged over about 0.1 eV, so beside a steep edge they take in its tail.", "The rest of the states lies in shells that aren't named, such as most elements' outer s, or in no orbital, as between the atoms. Most metals' empty p shells aren't projected on, so their neighbours' counts and shares take in part of that weight.", "The remaining notes are on the crystal's structure and ground state.", "r²SCAN puts the magnetic metals Cr, Fe and Co too low in energy beside many of their compounds, so one that has been made can seem unstable, most of all where that element is among its competing phases.", "r²SCAN can give a metal moments that are too large, or that the real one lacks, and can choose the wrong order."], "caution": "The crystal's structure or ground state is in some doubt; see the notes after the results.", "values": {"filled_shells": {"Co 3d": {"electrons_per_atom": 7.9, "centre_eV": -2.31, "lower_mark_eV": -4.6, "upper_mark_eV": -0.5}, "Si 3p": {"electrons_per_atom": 3.0, "centre_eV": -4.93, "lower_mark_eV": -7.4, "upper_mark_eV": -2.0}}, "states_at_the_fermi_level_per_eV_per_atom": 0.75, "mean_states_per_eV_per_atom_in_ranges_from_the_fermi_level": {"−1.5 to 0 eV": 1.38, "−0.3 to 0 eV": 1.09, "0 to 0.3 eV": 0.57, "0 to 1.5 eV": 0.7}, "shares_at_the_fermi_level_percent": {"Co 3d": 87, "Si 3p": 4, "the rest": 8}, "states_at_the_fermi_level_per_eV_per_atom_of_its_element": {"Co 3d": 0.87, "Si 3p": 0.12}}, "structure": {"cell": {"a": 4.777, "c": 7.423}, "sites": [["Co", "4a", 0, 0, 0.25], ["Co", "8h", 0.213, 0.713, 0], ["Si", "4b", 0, 0.5, 0.25]], "relaxed_in": "r²SCAN", "starting_structure": "a calculated one from the Alexandria database"}, "ground_state": {"method": "r²SCAN", "program": "our DFT code", "energy_above_hull_meV_per_atom": 107, "magnetic_order": "ferrimagnetic", "kind_of_order_is_decided_in_this_method": false}, "notes_on_the_results": {"notes": ["Within 1.5 eV of the Fermi level the density of states, per eV and atom and averaged over about 0.1 eV, is highest (1.69) at the lower end of that range. Within 1.5 eV of the Fermi level it is lowest (0.51) at +0.25 eV.", "The remaining notes are on the crystal's structure and ground state.", "The crystal lies 107 meV per atom above another structure of this formula, one built by analogy with a form of Fe₃Si, in space group Fm-3m.", "The magnetic order is undecided, since the lowest states are too close to rank with confidence.", "In its magnetic order, a distortion shifts atoms by up to 0.02 Å, which is averaged out in the structure that is given."]}, "run_times": {"this_property": ["Our DFT code, r²SCAN single point with density of states (16 atoms, 320 k-points, 1,764-point k-mesh for the density of states, spin-polarised): 61 s on 16 vCPUs (AMD EPYC)."]}}